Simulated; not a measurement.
{"step": "Ga–H + H in a bond of the channel → bare Ga + H₂, in a cell of charge +1", "site": "a dangling bond on Ga, backed by two As and one O", "place": "0.5 Å into the In₀.₅Ga₀.₅As from interface 2, the lower cation-terminated (001) face of In₀.₅Ga₀.₅As under Al₂O₃", "stack": "Al₂O₃ on cation-terminated In₀.₅Ga₀.₅As(001)", "series": ["H that takes the H off one passivated site (at H122, a dangling bond on Ga, backed by two As and one O) in a stack of Al₂O₃ on cation-terminated In₀.₅Ga₀.₅As(001), by that H", "the step X–H + H in a bond of the channel → bare X + H₂, in a cell of charge +1 (X is the site's own atom), at the dangling bonds in a stack of Al₂O₃ on cation-terminated In₀.₅Ga₀.₅As(001)"], "model": "The clean cell has 262 atoms and is 11.8 × 11.7 Å in the plane. It repeats 19 Å of In₀.₅Ga₀.₅As and 13 Å of amorphous Al₂O₃, with no vacuum. The cell is a periodic stack of 19 Å of In₀.₅Ga₀.₅As(001), at its own r²SCAN lattice in the plane, and 13 Å of amorphous Al₂O₃, of about 3.2 g/cm³. The alloy is ordered, with In and Ga in alternate planes that are normal to the interface. The channel's two faces have 19 In–O, 14 Ga–O and 2 Ga–H bonds. The film has just enough oxygen to close every shell. The learned potentials NEP89 and PET-MAD melted the film and cooled it over about 140 ps, with restraints that kept the faces' chosen bonds, the layers and a small dipole, and kept it from crystallising. It was chosen from several such quenches for a clean gap and a weak field in the channel, in r²SCAN. r²SCAN made and undid 12 defects in it, to let it settle, and relaxed its atoms and its period. A real interface has many local structures, and this is only one model. The disorder of so small a cell leaves a built-in field of about 0.5 V/nm in the film, in HSE06, which shifts its levels with depth.", "method": "Plane-wave PAW DFT in our DFT code, with waves that fade out about a cutoff of 510 eV and end at 561, the one k-point (¼, ¼, ¼) and 0.01 eV of Gaussian smearing. A model of springs sketched routes for this step, with its possible partners and the sides from which they meet. A learned potential followed those, and proposed 2 routes. The meta-GGA r²SCAN took a single point at each one's top, and relaxed the ends of each, with all atoms free in a fixed lattice. It ran a climbing-image nudged elastic band of five inner images on 1 of them. That path dipped under an end, so it was run again from the dip. The screened hybrid HSE06 then relaxed that route's ends and band again. The values in the double range-separated hybrid HISS are single points on HSE06's structures. A charge's periodic images are removed by this study's own solution of Komsa and Pasquarello's model for layered dielectrics. A band edge is the bulk's in the same functional, lined up by the potential in its layer. Every functional's start, top and end were solved with a search for lower electronic states. This is one step at one site of one model, and another mechanism can be lower. The energies have no vibrations, tunnelling or temperature.", "known_errors": "Against 10 measured activation energies of H₂'s reaction with dangling bonds and of the H's loss, with zero-point terms, HSE06 was 0.35 eV off on average (16% of their size). That missed our marks, but beat predicting no change between like cases. The others' mean misses were: HISS 0.36 eV (17%), r²SCAN 0.39 eV (18%). At the Si and Ge of a channel, its barriers counted from H₂ in the gas were on average 0.33 eV too low (21%), and its energies to free an H atom 0.48 eV too high (18%). Some of the measured barriers count from H₂ dissolved in the oxide, which could move that first error by 0.1 eV (6%) either way. Those are all in Si, SiGe, SiC or SiO₂, and no other material's, passivant's or step's energy was checked. This stack's HSE06 barrier for holes from In₀.₅Ga₀.₅As into amorphous Al₂O₃, as a mean over its interfaces, is 0.50 eV (19%) under one laboratory's measurement. This stack's HSE06 barrier for electrons from the valence edge of In₀.₅Ga₀.₅As into amorphous Al₂O₃, as a mean over its interfaces, is 0.08 eV (2%) under the median of 2 laboratories' measurements. In 162 cases drawn at random, a wider search from another seed found a top over 0.1 eV lower in r²SCAN for 11, by up to 1.05 eV (65% of its barrier). In 124 cases, VASP's r²SCAN barrier on the same structures differed by 0.01 eV on average (0.9%). A site alone was relaxed once from the clean stack's structure, with no search for lower forms. ", "notes": ["In HSE06 and r²SCAN H264 starts on As10 alone, and not midway in a bond."], "conventions": "The reaction energy is the end's less the start's. Each is this route's own local minimum, with the reactants or the products side by side, and their lowest form can lie well under it. Atoms keep their numbers in the clean stack, but for added ones and the site's own H, which follow those, and z runs across the layers. Each near atom is given in one periodic image, so a bond may cross the cell's edge. An IAO charge is an atom's charge in our DFT code's intrinsic atomic orbitals. This thin cell's gap is wider than the bulk's, so it can hold a carrier on atoms that it would leave in a thick layer.", "bonds_in_HSE06": {"broken": ["Ga2–O121", "Ga2–H263", "As10–H264"], "formed": ["In1–O121", "Ga2–As10", "H263–H264"]}, "barrier_eV": {"HSE06": 0.85, "HISS": 0.98, "r²SCAN": 0.85}, "reverse_barrier_eV": {"HSE06": 0.98, "HISS": 0.98, "r²SCAN": 1.03}, "reaction_energy_eV": {"HSE06": -0.13, "HISS": 0.0, "r²SCAN": -0.18}, "eV over the neutral dangling bond alone, H₂ in the gas and a hole at the valence edge of In₀.₅Ga₀.₅As": {"start": {"HSE06": -0.96, "HISS": -1.35, "r²SCAN": -0.67}, "top": {"HSE06": -0.11, "HISS": -0.37, "r²SCAN": 0.18}, "end": {"HSE06": -1.09, "HISS": -1.35, "r²SCAN": -0.85}}, "agreement_of_the_functionals": {"spread_of_the_barrier": "0.13 eV, or 15% of HSE06's barrier", "all_give_the_reaction_energy_one_sign": true}, "paths": {"HSE06": {"distance_along_it_angstrom": [0.0, 0.73, 1.67, 2.94, 3.92, 4.92, 6.03], "uncorrected_energy_eV": [0.0, 0.12, 0.85, 0.38, 0.06, 0.0, -0.14], "lengths_angstrom": {"In1–O121": [2.69, 2.72, 2.81, 2.74, 2.3, 2.29, 2.3], "Ga2–As10": [3.78, 3.73, 3.46, 2.73, 2.5, 2.5, 2.5], "Ga2–O121": [2.0, 1.98, 1.96, 2.38, 3.12, 3.12, 3.04], "Ga2–H263": [1.54, 1.55, 1.77, 2.32, 2.32, 2.61, 3.21], "As10–H264": [1.51, 1.51, 1.98, 2.5, 2.9, 3.04, 2.96], "In21–H264": [3.07, 3.27, 3.8, 4.13, 4.15, 3.9, 3.51], "H263–H264": [2.07, 1.7, 0.89, 0.75, 0.75, 0.75, 0.76]}}, "r²SCAN": {"distance_along_it_angstrom": [0.0, 0.83, 1.74, 2.79, 3.67, 4.33, 5.37], "uncorrected_energy_eV": [0.0, 0.17, 0.84, 0.42, 0.04, -0.06, -0.2], "lengths_angstrom": {"In1–O121": [2.6, 2.63, 2.72, 2.66, 2.3, 2.29, 2.3], "Ga2–As10": [3.78, 3.69, 3.43, 2.83, 2.5, 2.5, 2.5], "Ga2–O121": [2.03, 2.0, 1.98, 2.34, 3.09, 3.11, 3.04], "Ga2–H263": [1.54, 1.55, 1.78, 2.28, 2.49, 2.75, 3.23], "As10–H264": [1.51, 1.52, 2.0, 2.45, 2.72, 2.81, 3.0], "In21–H264": [3.08, 3.3, 3.81, 4.12, 4.03, 3.81, 3.53], "H263–H264": [2.11, 1.68, 0.88, 0.76, 0.75, 0.75, 0.76]}}}, "hydrogen's_vibrations_in_r²SCAN": {"moving_atoms_with_all_others_held": ["H263", "H264"], "harmonic_modes_per_cm": {"start": [453, 506, 524, 710, 1982, 2177], "top": ["483i", 278, 867, 950, 1233, 2326], "end": [129, 342, 403, 505, 624, 4160]}, "zero_point_energy_to_add_eV": {"barrier": {"H": -0.043, "D": -0.031}, "reverse_barrier": {"H": -0.031, "D": -0.022}, "reaction_energy": {"H": -0.012, "D": -0.008}}}, "rates": {"about": "Estimates as (kT/h) exp(−barrier/kT), with any zero-point term above, and with no entropy or tunnelling. They are for atoms that already lie as at that end, so the supply of a reactant isn't in them. A barrier under 0.15 eV has none, nor has a path with no top between its ends, or an end that is held or that lies over a dip. The isotope ratio is from the harmonic partition functions of the modes above. An error of 0.1 eV is a factor of 18 at 125 °C, and of 6 at 400 °C.", "forward at 125 °C": {"log10_per_second": {"HSE06": 2.7, "HISS": 1.1, "r²SCAN": 2.7}, "spread_in_decades": 1.6, "rate_over_that_with_D_for_every_moving_H": 1.7}, "forward at 400 °C": {"log10_per_second": {"HSE06": 7.1, "HISS": 6.1, "r²SCAN": 7.1}, "spread_in_decades": 1.0, "rate_over_that_with_D_for_every_moving_H": 1.6}, "reverse at 125 °C": {"log10_per_second": {"HSE06": 0.9, "HISS": 0.9, "r²SCAN": 0.3}, "spread_in_decades": 0.6, "rate_over_that_with_D_for_every_moving_H": 2.2}, "reverse at 400 °C": {"log10_per_second": {"HSE06": 6.0, "HISS": 6.0, "r²SCAN": 5.7}, "spread_in_decades": 0.3, "rate_over_that_with_D_for_every_moving_H": 2.0}}, "electrons_in_HSE06": {"gap of In₀.₅Ga₀.₅As, eV": 0.52, "start": {"iao_charges": {"H263": -0.12, "H264": 0.01, "Ga2": 0.64, "As10": -0.11, "In21": 0.25}}, "top": {"iao_charges": {"H263": -0.03, "H264": 0.11, "Ga2": 0.74, "As10": -0.34, "In21": 0.25}}, "end": {"iao_charges": {"H263": 0.06, "H264": -0.03, "Ga2": 0.61, "As10": -0.22, "In21": 0.25}}}, "ends_in_HSE06": {"start": [{"atom": "H263", "bonds_angstrom": {"Ga2": 1.542}}, {"atom": "H264", "bonds_angstrom": {"As10": 1.507}}, {"atom": "Ga2", "bonds_angstrom": {"H263": 1.542, "O118": 1.843, "O121": 2.003, "As9": 2.465}, "bond_angles_degrees": [86.0, 92.8, 104.3, 106.9, 123.6, 128.7]}, {"atom": "As10", "bonds_angstrom": {"H264": 1.507, "Ga20": 2.538, "In21": 2.619, "In7": 2.759}, "bond_angles_degrees": [92.4, 96.9, 101.3, 109.1, 111.9, 136.9]}, {"atom": "In21", "bonds_angstrom": {"As29": 2.589, "As10": 2.619, "As26": 2.629, "As13": 2.65}, "bond_angles_degrees": [105.8, 108.9, 109.3, 109.8, 110.3, 112.5]}], "end": [{"atom": "H263", "bonds_angstrom": {"H264": 0.756}}, {"atom": "H264", "bonds_angstrom": {"H263": 0.756}}, {"atom": "Ga2", "bonds_angstrom": {"O118": 1.803, "As9": 2.422, "As10": 2.5}, "bond_angles_degrees": [106.4, 119.6, 130.1]}, {"atom": "As10", "bonds_angstrom": {"Ga2": 2.5, "Ga20": 2.557, "In21": 2.686, "In7": 2.823}, "bond_angles_degrees": [92.2, 93.5, 101.3, 111.8, 127.8, 127.8]}, {"atom": "In21", "bonds_angstrom": {"As26": 2.631, "As29": 2.644, "As13": 2.663, "As10": 2.686}, "bond_angles_degrees": [103.0, 103.3, 111.0, 111.8, 113.5, 113.7]}]}, "near_atoms_in_HSE06_angstrom": {"start": {"H264": [0.0, 0.29, 1.25], "H263": [-0.17, -0.37, -0.7], "Ga2": [-1.62, -0.59, -0.24], "As10": [0.92, 1.36, 1.77], "O118": [-3.1, 0.47, -0.52], "In7": [2.81, 2.09, -0.1], "O121": [-2.46, -1.87, -1.53], "O249": [-1.16, -0.36, -3.32], "As9": [-2.23, -1.98, 1.71], "O262": [0.64, -2.05, -3.0], "O153": [2.02, 0.43, -3.03], "Al258": [-1.19, -2.2, -2.8], "In21": [2.27, -0.36, 3.22], "Al142": [0.6, -0.5, -3.78], "O127": [1.88, 2.91, -1.71], "Ga20": [-0.78, 2.54, 3.24], "Al206": [1.33, 2.15, -3.35], "O117": [4.05, 0.54, -1.06], "Al197": [-3.86, -0.68, -1.6], "In5": [2.29, -3.57, 0.41], "As13": [3.8, -1.83, 1.63], "O236": [-0.59, -3.98, -2.34], "O125": [2.22, -3.89, -1.64], "In17": [-3.8, -0.4, 3.07], "Al190": [1.13, -3.78, -3.13], "As26": [0.62, -1.81, 4.66], "In1": [-3.56, -3.66, 0.14], "As15": [3.69, 3.85, 1.74], "O126": [-5.34, -1.54, -0.94], "As29": [3.78, 1.06, 4.77]}, "top, those over 0.1 Å from the start": {"H264": [0.0, 0.0, 0.0], "H263": [-0.23, -0.47, -0.72], "Ga2": [-1.83, -0.74, -0.02], "As10": [0.69, 1.08, 1.51], "In7": [2.68, 2.05, -0.02], "As9": [-2.32, -2.1, 1.84], "In21": [2.18, -0.34, 3.1], "Ga20": [-0.69, 2.44, 3.1], "In1": [-3.65, -3.75, 0.19]}, "end, those over 0.1 Å from the start": {"H264": [0.92, -1.28, -0.17], "H263": [0.93, -1.52, -0.88], "Ga2": [-1.48, -0.03, 0.61], "As10": [0.54, 1.19, 1.42], "O118": [-2.87, 0.55, -0.38], "O121": [-2.48, -1.98, -1.5], "As9": [-2.28, -1.97, 1.83], "In21": [2.06, -0.35, 3.02], "Ga20": [-0.82, 2.5, 3.14], "Al197": [-3.63, -0.63, -1.47], "In17": [-3.9, -0.37, 3.16], "In1": [-3.42, -3.48, -0.03], "O126": [-5.22, -1.48, -0.91], "As29": [3.63, 1.03, 4.64]}}, "run_times": ["r²SCAN relaxation in our DFT code (262 atoms): 176 s on 16 vCPUs (AMD EPYC).", "r²SCAN single point with a search for lower states in our DFT code, 5 runs (261 to 263 atoms): 114 to 601 s each on 32 vCPUs (AMD EPYC, Intel Xeon).", "sketches of the reaction's routes from a model of springs, 2 runs: 3 to 5 s each on 2 vCPUs (AMD EPYC).", "searches for saddles and their ends with a learned potential, and not DFT, 2 runs (263 atoms): 95 to 100 s each on one shared H100.", "r²SCAN single point in our DFT code, 6 runs (263 atoms): 65 to 82 s each on 16 vCPUs (AMD EPYC).", "r²SCAN relaxation of a reaction's end in our DFT code, 15 runs (261 to 263 atoms): 143 to 500 s each on 16 vCPUs (AMD EPYC, Intel Xeon).", "r²SCAN elastic band in our DFT code, 5 runs (263 atoms): 796 to 1,204 s each on 32 vCPUs (AMD EPYC, Intel Xeon).", "HSE06 relaxation in our DFT code (262 atoms): 330 s on 32 vCPUs (AMD EPYC).", "HSE06 single point with a search for lower states in our DFT code, 2 runs (261 to 262 atoms): 55 to 70 s each on one H200.", "HSE06 relaxation of a reaction's end in our DFT code (263 atoms): 26 s on one H100.", "HSE06 relaxation of a reaction's end in our DFT code (263 atoms): 258 s on 32 vCPUs (AMD EPYC).", "HSE06 elastic band in our DFT code (263 atoms): 3,307 s on 60 vCPUs (AMD EPYC).", "HSE06 single point with a search for lower states in our DFT code, 3 runs (263 atoms): 1,131 to 3,280 s each on 60 vCPUs (AMD EPYC, Intel Xeon).", "HSE06 relaxation of a reaction's end in our DFT code (261 atoms): 33 s on one H200.", "HISS single point with a search for lower states in our DFT code, 2 runs (263 atoms): 1,305 to 1,911 s each on 60 vCPUs (AMD EPYC).", "HISS single point with a search for lower states in our DFT code, 2 runs (262 to 263 atoms): 69 to 74 s each on one H100.", "HISS single point with a search for lower states in our DFT code (261 atoms): 80 s on one H200.", "r²SCAN displacements of hydrogen in our DFT code, 3 runs (263 atoms): 438 to 697 s each on 16 vCPUs (AMD EPYC, Intel Xeon).", "search of the reaction's routes with the learned potential PET-MAD (263 atoms): 635 s on 16 vCPUs (Intel Xeon)."]}